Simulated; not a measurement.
{"formula": "Ca2InGaN2", "space_group": "P4mm", "property": "surface energy and work function", "of": {"face": "(0 0 1)", "terminations": ["Ca, with N at 0.16 Å and In at 2.23 Å beneath it as cut", "Ca, with N at 0.20 Å and Ga at 2.03 Å beneath it as cut"]}, "method": {"name": "r²SCAN on a slab", "program": "dft", "known_error": "In our r²SCAN tests, work functions were 0.2 eV too low on average and up to 0.7 (37 faces of 16 crystals), and five elements' mean surface energies within 21% of measurement; compounds' are untested."}, "notes": ["The surface stress is rough: in our test on one face of a metal, it went from 0.8 to 1.9 N/m with the mesh and the thickness.", "The cut breaks 15.3 Ca–N (2.36 to 2.40 Å) bonds per nm², for the two new faces together.", "The slab's two sides differ, so its energy and stress are their means, and any pair of numbers is in the order of the terminations.", "The slab is bare and stoichiometric. A learned potential (PET-OMat) chose its cut and starting positions, from which r²SCAN relaxed it, with its middle held. A reconstruction may have been missed, and no other thickness was tried."], "structure": {"cell": {"a": 3.61, "c": 7.839}, "sites": [["Ca", "1a", 0, 0, 0], ["Ca", "1b", 0.5, 0.5, 0.2813], ["In", "1a", 0, 0, 0.5663], ["Ga", "1b", 0.5, 0.5, 0.7409], ["N", "1a", 0, 0, 0.3013], ["N", "1b", 0.5, 0.5, 0.9751]], "relaxed_in": "r²SCAN", "starting_structure": "a calculated one from the Open Quantum Materials Database", "slab": {"atoms": 12, "thickness_A": 15.7, "surface_cell": {"a": 3.61, "b": 3.61, "gamma": 90.0}}}, "values": {"mean_surface_energy_J_per_m2": 0.96, "work_function_eV": [2.13, 1.9], "mean_tensile_surface_stress_averaged_over_directions_N_per_m": 2.5, "outer_atoms_move_out_from_slab_middle_A": [{"Ca": 0.02}, {"Ca": -0.05}]}, "ground_state": {"method": "r²SCAN", "program": "dft", "energy_above_hull_meV_per_atom": 70, "magnetic_order": "none"}, "notes_on_the_results": {"notes": ["Another cut of this face gives 1.12 J/m², as the mean of its two sides."]}, "run_times": {"this_property": ["The learned potential PET-OMat, first guess at the structure, which DFT may not use (6 atoms): 11 s on 4 vCPUs (AMD EPYC).", "The learned potential PET-OMat, screening and relaxations of candidate slabs, 3 runs (at most 112 atoms): from 40 s (1 face) to 3.7 min (14 faces) on 16 vCPUs (AMD EPYC), summing to 5.7 min.", "r²SCAN relaxation in a fixed cell, 5 runs (cell with vacuum): from 9 s (12 atoms, 100 k-points, 5 steps) to 72 s (48 atoms, 25 k-points, 4 steps) on 16 vCPUs, summing to 3.4 min.", "r²SCAN single point, 4 runs: from 29 s (12 atoms, 1,008 k-points) to 2.8 min (48 atoms, 56 k-points, cell with vacuum) on 16 vCPUs, summing to 4.7 min.", "r²SCAN single point, 4 runs: from 40 s (6 atoms, 2,025 k-points) to 1.9 min (6 atoms, 2,002 k-points) on 4 vCPUs (Intel Xeon), summing to 4.1 min.", "Together these used 4.0 vCPU-hours.", "These runs were for 5 cuts of its faces together."]}}